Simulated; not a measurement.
{"formula": "Hf2TiAuC", "space_group": "P4/mmm", "property": "Bader charges", "method": {"name": "r²SCAN, with Bader's analysis of the density", "program": "our DFT code", "known_error": "In our tests on over 100 crystals, our DFT code's and VASP's mean charges of an element differed by 0.01 e in the median, and by about 0.3 e at most, in perchlorates, where our DFT code's match a calculation with all the electrons."}, "notes": ["A Bader charge is not an oxidation state: in a salt it's usually smaller, and in an alloy it also counts how the atoms share the space.", "Our own script averages the atoms' charges, and gives any maximum of the density on a bond between two like atoms of a non-metal or metalloid to those atoms.", "Electrons between the atoms, as in an electride, count as an atom's unless the density has a maximum there.", "The values leave out spin–orbit coupling."], "values": {"mean_charges_e": {"Hf": 1.7, "Ti": 1.43, "Au": -2.44, "C": -2.38}, "mean_basin_volumes_Å3": {"Hf": 13.8, "Ti": 10.7, "Au": 30.7, "C": 13.5}}, "structure": {"cell": {"a": 4.436, "c": 4.191}, "sites": [["Hf", "2e", 0, 0.5, 0.5], ["Ti", "1a", 0, 0, 0], ["Au", "1c", 0.5, 0.5, 0], ["C", "1b", 0, 0, 0.5]], "relaxed_in": "r²SCAN", "starting_structure": "a calculated one from the Alexandria database"}, "ground_state": {"method": "r²SCAN", "program": "our DFT code", "energy_above_hull_meV_per_atom": 64, "magnetic_order": "none"}, "run_times": {"this_property": ["Our DFT code, r²SCAN single point with Bader charges (5 atoms, 1,024 k-points): 18 s on 4 vCPUs (AMD EPYC)."]}}